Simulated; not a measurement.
{"formula": "YSnSe", "space_group": "I4/mmm", "property": "optical response and colour of a metal", "method": {"name": "r²SCAN+rVV10", "program": "dft", "known_error": "In our tests on 21 metals, its reflectance near 633 nm missed the measured one by 4 percentage points in the median, but by 19 to 28 in copper, TiN and AuAl₂, and in an earlier test by 38 in VN."}, "notes": ["The spectrum is that of independent particles, without local fields or spin–orbit coupling. The free electrons' damping isn't calculated, but taken as 0.1 eV. The transitions between bands are smeared by 0.1 eV, and their lifetimes, which would smooth peaks and dips, are left out.", "The lowest plasmon is taken as the first energy at which ε₁ rises through zero with an ε₂ under 2, or under 5 if that zero is sharp. The strongest peak of energy loss can lie far higher. Over 8 eV ε₁ often grazes zero, so the plasmon can be many eV wide, and another zero could have counted. Its energy hasn't been tested against measurement."], "structure": {"cell": {"a": 4.049, "c": 18.355}, "sites": [["Y", "4e", 0, 0, 0.1515], ["Sn", "4c", 0, 0.5, 0], ["Se", "4e", 0, 0, 0.3116]], "relaxed_in": "r²SCAN+rVV10", "starting_structure": "a calculated one from the Alexandria database"}, "values": {"unscreened_plasma_energy_of_free_electrons_eV": 5.11, "least_unscreened_plasma_energy_over_polarisations_eV": 1.43, "polarisation_of_plasmon_and_onset": "across c", "lowest_plasmon_eV": 16.05, "interband_onset_eV": null, "reflectance_percent": {"450 nm": 41, "550 nm": 33, "633 nm": 47, "650 nm": 50}, "permittivity_at_633_nm": {"ε1": 2.3, "ε2": 5.1}, "dip_in_reflectance": {"wavelength_nm": 560, "reflectance_percent": 33}, "interband_ε2": {"0.5 eV": 5.2, "0.75 eV": 7.6, "1 eV": 4.3, "1.25 eV": 5.3, "1.5 eV": 11, "2 eV": 4.5, "3 eV": 15, "5 eV": 8.5}, "colour_CIELAB": {"L*": 67, "a*": 11, "b*": -5, "C*": 12}, "sunlight_absorbed_by_an_opaque_piece_percent": 49, "daylight_through_a_10_nm_film_percent": 46, "width_of_hyperbolic_range_eV": 0.83, "absorption_of_a_small_sphere_in_water_um2_per_um3": {"400 to 700 nm": 17, "700 to 1350 nm": 6.6}, "mean_interband_ε2_from_800_to_2500_nm": 6.3}, "ground_state": {"method": "r²SCAN+rVV10", "program": "dft", "energy_above_hull_meV_per_atom": 40, "magnetic_order": "none"}, "notes_on_the_results": {"notes": ["A reflectance is a flat surface's at normal incidence, and the colour is that of its mirror reflection in daylight. They and ε are means over polarisations. The film is free-standing, and the sunlight is AM1.5G. The sphere is far smaller than the wavelength, and a value for a range is a mean over photon energy. The dip is the lowest clear local minimum from 390 to 750 nm, and its place is only rough.", "The crystal is so anisotropic that the film is calculated from the whole tensor of ε, and not from its mean. The film's value is the daylight that passes through flat grains which are much wider than the wavelength, averaged over all their orientations, for unpolarised light that falls face on. A single crystal 10 nm thick would pass 43 to 53%, depending on its orientation. A film whose grains are far smaller than its thickness would pass 46%, by Bruggeman's effective medium. We haven't tested either model of the grains against a measured film, and grains of a size between them can give a value outside both.", "The free electrons' plasma energy is 5.11 eV (6.2 across c and 1.4 along c). The plasmon is given for light polarised across c, where the crystal conducts best. That polarisation's ε₁ first rises through zero at 2.15 eV, but with an ε₂ of 5.6 that is too damped to count as a plasmon. The lowest zero that is sharp, or has little loss, is the plasmon at 16.05 eV.", "Up to 8 eV, the mean ε₂ of the transitions between bands has local peaks of 13 at 1.6 eV, 15 at 3.0 eV and 7.8 at 7.0 eV. For light polarised across c, the ε₂ of the transitions between bands is already over 1 at 0.3 eV, the lowest energy that is looked at, so no onset is given. A clear window, in which it stays under 1 just above the plasmon, is looked for only where the plasmon lies under 5 eV.", "At 633 nm, by axis, ε is −4.1 + 6.4i across c and 15 + 2.4i along c. Depending on the polarisation, it reflects 53% across c and 35% along c, a contrast of 18 points.", "Between 0.5 and 5 eV, a small sphere of it in water absorbs with its most prominent peak at 2.04 eV, where its cross-section for each volume is 25 μm² per μm³ and ε is −2.3 + 5.7i for the polarisation that absorbs most. By 5 eV that cross-section has risen further, to 54. The sphere's plasmon needs ε₁ near −3.5 and a small ε₂.", "From 0.45 eV to 1.28 eV the crystal is hyperbolic: ε₁ is negative for one polarisation and positive for another, and in both larger in size than ε₂. The loss matters least at 0.60 eV, where ε is −89 + 26i across c and 8.9 + 2.6i along c. Its lower end is set by the positive ε₁, and just beyond it ε is 3.6 + 4.1i along c. Its upper end is set by the negative ε₁, and just beyond it ε is −7.5 + 7.8i across c."]}, "run_times": {"this_property": ["r²SCAN+rVV10 single point with independent-particle optics (6 atoms, 512 k-points, 95 bands, k·p interpolation between the k-points): 2.2 min on 4 vCPUs (Intel Xeon)."]}}